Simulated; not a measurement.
{"formula": "MoBrCl3", "space_group": "P-1", "property": "altermagnetism and spin splitting", "method": {"name": "r²SCAN+U+rVV10 (U = 2.7 eV on Mo)", "program": "dft", "known_error": "Its classing of a given order agreed with a second analysis for all 137 antiferromagnets in our tests, so it is as sure as the calculated order and structure."}, "notes": ["These values belong to the calculated collinear order, which may well not be the real one, and another order would have others.", "In the calculated order, spins are opposed in all of the Mo–Mo pairs at 3.57 Å and in none at 3.78 Å. The real crystal's pattern can be another.", "The remaining notes are on the crystal's structure and ground state.", "r²SCAN+U+rVV10 can choose the wrong magnetic order, or give one to a crystal that really has none.", "With a U, an order of the d orbitals can distort a crystal far more than it really does."], "caution": "The crystal's structure or ground state is in some doubt; see the notes after the results.", "structure": {"cell": {"a": 6.84, "b": 6.981, "c": 6.987, "alpha": 103.51, "beta": 115.74, "gamma": 108.01}, "sites": [["Mo", "2i", 0.2428, 0.0009, 0.2434], ["Br", "2i", 0.4777, 0.1884, 0.7016], ["Cl", "2i", 0.0188, 0.8197, 0.8053], ["Cl", "2i", 0.0362, 0.3, 0.7696], ["Cl", "2i", 0.4679, 0.7028, 0.739]], "relaxed_in": "r²SCAN+U+rVV10 (U = 2.7 eV on Mo)", "starting_structure": "a calculated one, made by putting other elements into a structure from the Materials Project or the Crystallography Open Database and relaxing it with the learned potential PET-OMat"}, "values": {"is_altermagnet": false, "largest_spin_moment_within_a_sphere_μB": 1.44}, "ground_state": {"method": "r²SCAN+U+rVV10", "program": "dft", "energy_above_hull_meV_per_atom": 125, "magnetic_order": "antiferromagnetic"}, "notes_on_the_results": {"notes": ["It isn't an altermagnet, since a translation takes one spin's atoms to the other's, which makes the two spins' bands the same at every k-point. None of the orders that were searched is one.", "The remaining notes are on the crystal's structure and ground state.", "The crystal's relaxation began in space group C2/m with 10 atoms in the primitive cell, and didn't keep that symmetry.", "A U works against bonds between atoms of Mo or W, and favours moments in their place. In this crystal, atoms of Mo or W have moments, and their polyhedra share edges or faces. Not all such neighbours really bond. But if these do, their moments, their couplings and the gap may be false, and a form with shorter bonds may be more stable.", "The gap in r²SCAN+U+rVV10 may be too narrow, but a U on Mo or W can also open a gap in a crystal that is really a metal."]}}